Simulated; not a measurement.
{"formula": "CrV2Te2Se4", "space_group": "Pc", "property": "magnetic ground state among collinear orders", "method": {"name": "r²SCAN+rVV10", "program": "dft", "known_error": "On metals of V to Ni other than oxides and halides in our tests, it told rightly whether a magnet has a net moment or is an antiferromagnet in 82 of 96, made strong magnets' net moments 14% too large on average, and gave moments to 13 of 22 that have no magnetic order. Its competing phases and elements may have used any of our builds. Put on one zero, their energies agreed within 0.13 meV per atom in nine of ten, but about one magnetic run in fifty ended in another state."}, "notes": ["The moments are spins alone, and a site's is that within a sphere whose radius is about 0.4 of its atom's shortest bond.", "A label such as V2 counts that element's sites, in the structure's order.", "The values with spin–orbit coupling rest on a further run, with no atom moved and the spins started along c. All the others leave it out.", "Plain r²SCAN's moments in the antiferromagnetic metals that we tested were about right where the measured ones are large, but 1 to 2 μB too high where those are about 2 μB or less. Plain r²SCAN also gives moments, small or large, to many metals that have no magnetic order.", "Without a U, r²SCAN+rVV10 can turn an insulating sulfide or selenide with moments into a metal, as r²SCAN did GaV₄S₈ in our tests, though most such metals had no gap in HSE06 either."], "caution": "Some of these results are doubtful; see the notes after them.", "values": {"magnetic_order": "antiferromagnetic", "kind_of_order_is_decided_in_this_method": true, "net_moment_μB_per_formula_unit": 0.0, "site_moments_μB": {"Cr": [2.84, -2.84], "V2": [0.72, -0.72], "V1": [0.73, -0.73], "Te2": [0.07, -0.07], "Te1": [0.07, -0.07]}, "with_spin_orbit": {"sizes_of_spin_moments_μB": {"Cr": 2.85, "V": 0.73}}, "without_it_on_the_same_k_points": {"sizes_of_spin_moments_μB": {"Cr": 2.84, "V": 0.72}}}, "structure": {"cell": {"a": 20.096, "b": 3.417, "c": 5.847, "beta": 95.75}, "sites": [["Cr", "2a", 0, 0.245, 0], ["V", "2a", 0.3413, 0.2541, 0.4451], ["V", "2a", 0.6574, 0.2541, 0.2238], ["Te", "2a", 0.0922, 0.2496, 0.3681], ["Te", "2a", 0.9079, 0.2495, 0.3043], ["Se", "2a", 0.2632, 0.2481, 0.085], ["Se", "2a", 0.4191, 0.2482, 0.1389], ["Se", "2a", 0.5796, 0.2481, 0.5299], ["Se", "2a", 0.7355, 0.2481, 0.584]], "relaxed_in": "r²SCAN+rVV10", "starting_structure": "a calculated one from the Alexandria database"}, "ground_state": {"method": "r²SCAN+rVV10", "program": "dft", "energy_above_hull_meV_per_atom": 174}, "notes_on_the_results": {"notes": ["By their coarse meshes of k-points, the list's energies can be several meV off.", "The runs in the list of orders had another structure, spin state or filling of the orbitals than the ground state, so their energies don't measure the coupling of its spins.", "The crystal's structure is within 0.1 Å of space group R3m.", "The crystal's relaxation began in space group P3m1 with 9 atoms in the primitive cell, and didn't keep that symmetry.", "Spins are opposed in all of the Cr–Cr pairs at 3.37 Å and in none of the V1–V1 pairs at 3.37 Å. The spins form (010) layers 1.7 Å apart, two up and two down.", "This is the lowest state found from 31 collinear starts. The list's distances and energies, per Cr or V atom, are from rougher runs with fewer k-points, on one structure from earlier in the search, far from the final one. With the two compared states relaxed and with the full k-points, this state lies 16.1 meV per Cr or V atom below parallel spins. The list leaves out further states, from −1.1 up.", "Parallel spins gain 24 meV per Cr or V atom by a distortion that changes the crystal's symmetry, to which an opposed order led, and the comparison allows for that."]}}